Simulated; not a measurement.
{"formula": "Ba2TiS4", "space_group": "Pnma", "property": "effective masses", "method": {"name": "r²SCAN+rVV10 without spin–orbit coupling or phonons, as the bare bands' conductivity masses, averaged over each edge's carriers at 300 K", "program": "The DFT code and BoltzTraP2 26.3.1", "known_error": "In our tests against HSE06 with spin–orbit coupling, r²SCAN's mean masses were 8% off for the electrons of 12 semiconductors and 13% off for the holes of nine, which were mostly too light."}, "notes": ["A carrier's mass is the harmonic mean over directions.", "The distance to the next band is the least at one k-point, among the states within 0.1 eV of the edge.", "The remaining notes are on the crystal's structure and ground state.", "The gap in r²SCAN+rVV10 is typically 20 to 30% too narrow, by our tests."], "caution": "The crystal's structure or ground state is in some doubt; see the notes after the results.", "values": {"electron_mass_mₑ": 1.3, "electron_masses_by_direction_mₑ": {"along a": 0.86, "along b": 1.5, "along c": 2.0}, "electron_density_of_states_mass_mₑ": 1.2, "effective_density_of_conduction_states_at_300_K_per_cm3": 3.1e+19, "conduction_bottom_at": "Γ", "distance_to_the_next_conduction_band_eV": 0.09, "hole_mass_mₑ": 1.2, "hole_masses_by_direction_mₑ": {"along b": 0.59, "along a": 2.0, "along c": 2.5}, "hole_density_of_states_mass_mₑ": 1.4, "effective_density_of_valence_states_at_300_K_per_cm3": 4.4e+19, "valence_top_at": "Γ", "distance_to_the_next_valence_band_eV": 0.0}, "structure": {"cell": {"a": 9.083, "b": 6.815, "c": 12.329}, "sites": [["Ba", "4c", 0.0246, 0.25, 0.1734], ["Ba", "4c", 0.367, 0.25, 0.9168], ["Ti", "4c", 0.2721, 0.25, 0.5737], ["S", "4c", 0.0187, 0.25, 0.9067], ["S", "4c", 0.1927, 0.25, 0.4009], ["S", "8d", 0.1672, 0.5096, 0.6503]], "relaxed_in": "r²SCAN+rVV10", "starting_structure": "a measured one from the Crystallography Open Database"}, "ground_state": {"method": "r²SCAN+rVV10", "program": "dft", "energy_above_hull_meV_per_atom": 0, "magnetic_order": "none"}, "notes_on_the_results": {"notes": ["The remaining notes are on the crystal's structure and ground state.", "Learned potentials relaxed some other structures of this formula and put them higher, and DFT didn't calculate them, so one may still be lower."]}, "run_times": {"this_property": ["r²SCAN+rVV10 single point with band energies, 6 runs (28 atoms, 18 k-points): from 18 s (bands at 20 k-points) to 67 s (bands at 320 k-points) on 16 vCPUs (AMD EPYC), summing to 4.3 min.", "BoltzTraP2, band interpolation and Boltzmann transport (28 atoms, 16 bands, 431 irreducible k-points): 10 s on 4 vCPUs (AMD EPYC).", "Together these used 70 vCPU-minutes."]}}